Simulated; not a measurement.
{"formula": "NbRhGe", "space_group": "F-43m", "property": "point defect", "of": {"defect": "Sb on Ge's site"}, "method": {"name": "HSE06 supercell at one k-point, with the atoms held where r²SCAN left them after a search in PBEsol, and corrected for its size", "program": "VASP 6.6.1, with our DFT code for the band gap and the permittivities, and pydefect 0.10.1 for the correction"}, "notes": ["Charges from +1 to −1 were calculated, in a supercell of 48 atoms whose images lie 10.3 Å apart. There, at one mean-value k-point, away from Γ, VASP relaxed ten defect structures with PBEsol, and then, with r²SCAN, the best at each charge that the defect held. A relaxation stops, often at its first step in the second functional, once it is predicted to gain under 4 meV more in the first or 8 meV in the second, and that gain is counted. One that runs out of steps may have up to 50 meV left. The size correction (after Kumagai and Oba) uses a static permittivity of 29.", "Only the nearest neighbours are listed, so longer bonds may be left out.", "A shallow level's depth isn't the hybrid's own, since the model takes its mass and permittivity from the study in r²SCAN.", "The remaining notes are on the crystal's structure and ground state.", "In an intermetallic compound, boride, carbide or silicide of a transition metal, the gap in r²SCAN can be too wide as well as too narrow."], "caution": "Some of these results are doubtful; see the notes after them.", "values": {"host_band_gap_eV": 1.34, "stable_charges": [1, 0], "further_charges_may_be_stable": true, "transition_levels": [{"charges": "+1/0", "above_valence_band_eV": 1.34, "below_conduction_band_eV": 0.0, "kind": "shallow donor"}]}, "structure": {"cell": {"a": 5.94}, "sites": [["Nb", "4a", 0, 0, 0], ["Rh", "4c", 0.25, 0.25, 0.25], ["Ge", "4b", 0.5, 0.5, 0.5]], "relaxed_in": "r²SCAN", "starting_structure": "a guess, made by putting other elements into a known structure and scaling its cell"}, "ground_state": {"method": "r²SCAN", "program": "our DFT code", "energy_above_hull_meV_per_atom": 7, "magnetic_order": "none"}, "notes_on_the_results": {"notes": ["VASP then ran HSE06 on two of the defect's structures and on the perfect cell, with the atoms held. Those are the states that were stable in r²SCAN or might become so, and the hybrid hasn't tested any other charge. The valence-band top is the perfect cell's highest level, moved by r²SCAN's step from its k-point to the true top, and the gap of 1.3 eV is HSE06's by our DFT code.", "As the Fermi level rises through the gap, the defect's charge goes from +1 to 0. (+1/0) is shallow: no deeper state of its electron was found, and a hydrogen-like model with a calculated band mass of 0.24 free-electron masses binds it by under 0.01 eV. No negative state was found to be stable in the gap.", "Counting from the valence-band top, the study from r²SCAN's energies, in the same gap, has (+1/0) shallow, under 0.01 eV from the conduction-band bottom by a hydrogen-like model.", "At a charge of +1, it has 4 Rh at 2.61 Å and 6 Nb at 3.02 Å, where Ge had 4 Rh at 2.57 Å and 6 Nb at 2.97 Å.", "In HSE06 some of the charge is in a band at a charge of 0, so that state is left out.", "This method can miss carriers that trap themselves on low-spin Co in its oxides, so it may miss one on Rh here, and a shallow level may in truth be deep. At a charge of −1 the extra electrons spread widely from each of the search's usual starting structures that settled in PBEsol, whose conduction band lies too low. So four distorted starting structures were relaxed again at a k-point where that band lies 0.58 eV higher. None gave a settled structure with those electrons localised in the gap. A DX centre isn't ruled out.", "These further numbers aren't settled. A state at a charge of 0 isn't counted, since some of the charge is in a band. If it is counted, then by HSE06's own states, at +1 and 0, (+1/0) lies 0.13 eV inside the conduction band. The energy of so spread an electron depends on the cell. At its one k-point, the perfect crystal's lowest empty level lies 0.39 eV above the conduction-band bottom, and the electron gains up to 0.16 eV by exchange with itself.", "The remaining notes are on the crystal's structure and ground state.", "The crystal lies 7 meV per atom above another structure of this formula, one from the Materials Project in space group Pnma."], "on_the_method": {"known_error": "Twenty donors' levels were 0.13 eV from measured ones on average, but the eight deeper than 0.1 eV were 0.3 off and the worst 1.2."}}, "run_times": {"this_property": ["Our DFT code, r²SCAN single point (3 atoms, 6×6×6 k-mesh): 5 s on 4 vCPUs (Intel Xeon).", "Our DFT code, HSE06 single point with band energies (3 atoms, 7×7×7 k-mesh, bands at 3 k-points): 23 s on 16 vCPUs (Intel Xeon).", "Our DFT code, r²SCAN single point with band energies (3 atoms, 7×7×7 k-mesh, bands at 4 k-points): 6 s on 4 vCPUs (Intel Xeon).", "Our DFT code, r²SCAN DFPT Γ-point phonons, permittivity and Born charges with their ground state (3 atoms, 432 k-points, 1,024-point k-mesh for the density and further k-points of its own for the field's response): 32 s on 4 vCPUs (Intel Xeon).", "pydefect, finite-size charge corrections, 10 runs: 2 to 3 s each on 4 vCPUs (AMD EPYC), summing to 21 s.", "Its runs, timed or not, include those on the perfect crystal, and the semilocal search for the defect's structures."]}}